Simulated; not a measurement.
{"formula": "CaNi4Si2", "space_group": "I4/mcm", "property": "Bader charges", "method": {"name": "r²SCAN, with Bader's analysis of the density", "program": "our DFT code", "known_error": "In our tests on over 100 crystals, our DFT code's and VASP's mean charges of an element differed by 0.01 e in the median, and by about 0.3 e at most, in perchlorates, where our DFT code's match a calculation with all the electrons."}, "notes": ["A Bader charge is not an oxidation state: in a salt it's usually smaller, and in an alloy it also counts how the atoms share the space.", "Our own script averages the atoms' charges, and gives any maximum of the density on a bond between two like atoms of a non-metal or metalloid to those atoms.", "Electrons between the atoms, as in an electride, count as an atom's unless the density has a maximum there."], "structure": {"cell": {"a": 7.214, "c": 7.167}, "sites": [["Ca", "4a", 0, 0, 0.25], ["Ni", "16l", 0.1442, 0.6442, 0.1624], ["Si", "8h", 0.3481, 0.8481, 0]], "relaxed_in": "r²SCAN", "starting_structure": "a calculated one, made by putting other elements into a structure from the Materials Project or the Crystallography Open Database and relaxing it with the learned potential PET-OMat"}, "values": {"mean_charges_e": {"Ca": 1.36, "Ni": -0.39, "Si": 0.09}, "mean_basin_volumes_Å3": {"Ca": 12.6, "Ni": 12.7, "Si": 14.9}}, "ground_state": {"method": "r²SCAN", "program": "our DFT code", "energy_above_hull_meV_per_atom": 42, "magnetic_order": "none"}, "run_times": {"this_property": ["Our DFT code, r²SCAN single point with Bader charges (14 atoms, 8×8×8 k-mesh): 83 s on 4 vCPUs (Intel Xeon)."]}}